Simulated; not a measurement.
{"formula": "LaCeS2F2", "space_group": "P4mm", "property": "Bader charges", "method": {"name": "r²SCAN, with Bader's analysis of the density", "program": "our DFT code", "known_error": "In our tests on over 100 crystals, our DFT code's and VASP's mean charges of an element differed by 0.01 e in the median, and by about 0.3 e at most, in perchlorates, where our DFT code's match a calculation with all the electrons."}, "notes": ["A Bader charge is not an oxidation state: in a salt it's usually smaller, and in an alloy it also counts how the atoms share the space.", "Our own script averages the atoms' charges, and gives any maximum of the density on a bond between two like atoms of a non-metal or metalloid to those atoms.", "The remaining notes are on the crystal's structure and ground state.", "r²SCAN leaves the 4f electron of trivalent Ce at the Fermi level, which can make an insulator a metal. A partly filled 4f shell has several states in r²SCAN, and a calculation can end in one that is up to 0.1 eV per atom above the lowest.", "Beside the open 4f shell of trivalent Ce, Eu or Yb, the gap in r²SCAN usually opens at the 4f levels, and was 4 to 8 times too narrow in our tests on five oxides.", "r²SCAN can choose the wrong magnetic order, or give one to a crystal that really has none."], "caution": "The crystal's structure or ground state is in some doubt; see the notes after the results.", "values": {"mean_charges_e": {"La": 2.1, "Ce": 2.07, "S": -1.25, "F": -0.83}, "mean_basin_volumes_Å3": {"La": 18.6, "Ce": 18.2, "S": 26.0, "F": 12.0}}, "structure": {"cell": {"a": 4.025, "c": 6.966}, "sites": [["La", "1a", 0, 0, 0], ["Ce", "1b", 0.5, 0.5, 0.4602], ["S", "1a", 0, 0, 0.5758], ["S", "1b", 0.5, 0.5, 0.8775], ["F", "2c", 0.5, 0, 0.2296]], "relaxed_in": "r²SCAN", "starting_structure": "a calculated one from the Open Quantum Materials Database"}, "ground_state": {"method": "r²SCAN", "program": "our DFT code", "energy_above_hull_meV_per_atom": 1, "magnetic_order": "ferromagnetic", "kind_of_order_is_decided_in_this_method": false}, "notes_on_the_results": {"notes": ["The remaining notes are on the crystal's structure and ground state.", "The magnetic order is undecided, since the lowest states are too close to rank with confidence.", "The gap depends on the order: in r²SCAN and on the same k-points, another state, with opposed spins and no net moment, has a gap that is 0.05 eV wider."]}, "run_times": {"this_property": ["Our DFT code, r²SCAN single point with Bader charges (6 atoms, 392 k-points, spin-polarised): 56 s on 4 vCPUs (AMD EPYC)."]}}